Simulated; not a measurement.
{"formula": "CrFe11Si4", "space_group": "R-3m", "property": "orbital make-up of the electronic states", "method": {"name": "r²SCAN, with Löwdin's projections of the states", "program": "our DFT code", "known_error": "In our tests on 61 crystals, our DFT code and VASP agreed within 0.05 eV on a centre and 1 point on a share nine times in ten, but another choice of orbitals often changes a share by 10 to 60% of itself, and typically moves a centre by 0.1 eV, or by 0.3 for an early metal's d and 0.7 for a metal's p."}, "notes": ["Our DFT code projects the states on free atoms' orbitals, made orthogonal by Löwdin's method, and our own script averages over energy, so counts and shares are approximate.", "A shell's centre is the mean energy of the middle 80% of its filled states, over all its element's atoms, and its marks are the means around their 10% and 90% points. Its count includes its share of the bonds, so a formally empty shell has one too.", "Energies are from the Fermi level, and states are counted down to −12 eV, or −17 for Cr 3d and Si 3p. A shell may have gaps between its marks, so its centre is a mean and needn't be a level. Weight in a distant band can pull a mark far out, and the centre too.", "Densities of states are of both spins, and are converged to about 5%, except beside narrow peaks and in dips. Those at the Fermi level are averaged over about 0.1 eV, so beside a steep edge they take in its tail.", "The rest of the states lies in shells that aren't named, such as most elements' outer s, or in no orbital, as between the atoms. Most metals' empty p shells aren't projected on, so their neighbours' counts and shares take in part of that weight.", "The remaining notes are on the crystal's structure and ground state.", "r²SCAN puts the magnetic metals Cr, Fe and Co too low in energy beside many of their compounds, so one that has been made can seem unstable, most of all where that element is among its competing phases.", "r²SCAN can give a metal moments that are too large, or that the real one lacks, and can choose the wrong order."], "structure": {"cell": {"a": 3.983, "c": 38.78}, "sites": [["Cr", "3a", 0, 0, 0], ["Fe", "3b", 0, 0, 0.5], ["Fe", "6c", 0, 0, 0.0615], ["Fe", "6c", 0, 0, 0.1877], ["Fe", "6c", 0, 0, 0.25], ["Fe", "6c", 0, 0, 0.3139], ["Fe", "6c", 0, 0, 0.4373], ["Si", "6c", 0, 0, 0.1249], ["Si", "6c", 0, 0, 0.3752]], "relaxed_in": "r²SCAN", "starting_structure": "a calculated one from the Materials Project"}, "values": {"filled_shells": {"Cr 3d": {"electrons_per_atom": 5.2, "centre_eV": -2.71, "lower_mark_eV": -5.4, "upper_mark_eV": -0.8}, "Fe 3d": {"electrons_per_atom": 6.9, "centre_eV": -2.52, "lower_mark_eV": -4.9, "upper_mark_eV": -0.7}, "Si 3p": {"electrons_per_atom": 3.2, "centre_eV": -4.77, "lower_mark_eV": -6.8, "upper_mark_eV": -1.9}}, "states_at_the_fermi_level_per_eV_per_atom": 0.61, "mean_states_per_eV_per_atom_in_ranges_from_the_fermi_level": {"−1.5 to 0 eV": 0.97, "−0.3 to 0 eV": 0.68, "0 to 0.3 eV": 0.61, "0 to 1.5 eV": 0.59}, "shares_at_the_fermi_level_percent": {"Fe 3d": 76, "Si 3p": 8, "Cr 3d": 7, "the rest": 9}, "states_at_the_fermi_level_per_eV_per_atom_of_its_element": {"Cr 3d": 0.69, "Fe 3d": 0.68, "Si 3p": 0.19}}, "ground_state": {"method": "r²SCAN", "program": "our DFT code", "energy_above_hull_meV_per_atom": 44, "magnetic_order": "antiferromagnetic"}, "notes_on_the_results": {"notes": ["Within 1.5 eV of the Fermi level the density of states, per eV and atom and averaged over about 0.1 eV, is highest (1.54) at −1.40 eV. Within 1.5 eV of the Fermi level it is lowest (0.42) at +1.20 eV."]}, "run_times": {"this_property": ["Our DFT code, r²SCAN single point with density of states (32 atoms, 10×10×10 k-mesh, 19×19×19 k-mesh for the density of states, spin-polarised): 11 min on 16 vCPUs (AMD EPYC)."]}}